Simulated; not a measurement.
{"property": "formation energy and charge levels of a defect in a 2D semiconductor or insulator", "host": "monolayer WSe₂ (2H) under 2% biaxial tension", "formula": "WSe2", "defect": "Mn on a site of W", "symbol": "Mn_W", "series": ["Atoms on a site of W, in monolayer WSe₂ under 2% biaxial tension, with what is put in changing", "Mn_W in monolayer WSe₂, with the biaxial strain changing"], "method": "Plane-wave PAW DFT in our DFT code, on a free-standing monolayer that repeats only in its plane, with no symmetry and no vibrations. r²SCAN+rVV10 made 85 rough relaxations in a cell of 48 sites at one k-point, from different sites, remade bonds, random moves and net spins, and from the lowest neutral shapes among 120 relaxations in a learned potential. The search had no starts from the learned potential PET-MAD. In 3,051 other cases its starts gave a neutral form over 0.1 eV (4% of a typical gap) below the other first starts' in 1.0%, and such a form of another defect in 2.4%. That test covered only neutral states. r²SCAN+rVV10 relaxed the lowest few at each charge in the main cell of 108 sites at Γ, and HSE06, which has no dispersion here, relaxed the lowest few of those, and each charge's shape at the next. r²SCAN+rVV10 also tried HSE06's lowest. rev-vdW-DF2 relaxed only r²SCAN+rVV10's lowest, or failing that HSE06's. Each of these three functionals has its own lattice, which is strained and held. Forces were brought under 0.025 eV/Å. The charges from −2 to +2 were tried. The screened hybrid is a single point on HSE06's structure. It is r²SCAN with a share of exact exchange that follows the sheet's calculated screening, from 6% at short range to 100% at long range. Spin–orbit coupling is only in the values that name it, which are single points with any moment along the normal. Each listed charge's lowest state in the main cell was tested by our DFT code's search for lower electronic states. A charged cell is corrected to a lone defect by our own form of the dielectric-slab correction (after Komsa and others, Phys. Rev. X 4, 031044), with r²SCAN+rVV10's static polarisabilities and the far atoms' potentials.", "lab_check_and_known_error": "This kind missed its lab check for levels, sites and ionisation energies, and passed it for the type of doping. The levels were measured by tunnelling in Mo and W dichalcogenides on substrates, while these sheets are free, and are themselves uncertain by 0.1 to 0.35 eV. With spin–orbit shifts added, HSE06's one-electron levels missed 21 measured depths by 0.30 eV on average (14% of the gap, against a mark of 10%), mostly by being shallower, and ordered 87% of clearly different pairs rightly. Its charge transition levels missed 12 by 0.29 eV (15%), the screened hybrid's by 0.27 (14%), and both ordered only 55% rightly. HSE06 had the measured type of doping in 24 of 26 cases, and the site, shape or spin in 10 of 14, some of them measured on thicker crystals, and two hosts' ionisation energies missed by 3% on average. Before doubtful measurements were set aside those were 25 of 29, 10 of 15 and, for three hosts, 6%. No formation energy was checked against a measurement. In r²SCAN+rVV10, and mostly in Mo and W dichalcogenides, a cell about twice as large moved formation energies and levels by 0.02 eV on average (under 1% of the mean energy or gap), though a shallow carrier's can move by 0.2. In that functional VASP repeated 49 formation energies to 0.02 eV on average (0.7% of their mean size), and 99 levels to under 0.01 eV (0.3% of the gap). In 59 cases from across this kind, a search with three times the starts found an HSE06 state that was over 0.1 eV lower (4% of a typical gap) at 10 of 195 charges, by up to 0.85 eV, though at none in a Mo or W dichalcogenide.", "definitions": "A defect counts as named while its guests stay near their sites and no other atom leaves its own by most of a bond. Other defects of the same atoms, such as swaps, weren't searched in full. Charge transition levels are thermodynamic, between the lowest shapes and spins found at each charge, and include the weakly screened energy of charging a sheet in vacuum. Of the band gaps, only the screened hybrid's and G₀W₀'s have that energy too, so a level just beyond another method's edge (a negative depth) can be inside a free sheet's gap. The screened hybrid's depths can be a few tenths of an eV too large, as its gap is mostly wider than G₀W₀'s and lacks spin–orbit coupling. A substrate or a dielectric would narrow the gap, and make donors and acceptors shallower. A carrier spreads over the cell if its mean weight on the outer half of the atoms is over 60% of that on all. A charge that is only such a carrier isn't counted, and a method that doesn't hold a charge has no value for its levels. A defect that is positive at mid-gap acts as a donor, and one that is negative as an acceptor, while a neutral one may still be a deep trap. There two charges are given where a level lies within 0.1 eV, and a neutral defect's spread carrier counts as given up. The screening length is 2π times the in-plane polarisability. One-electron levels are Kohn–Sham eigenvalues above that method's valence band, aligned by the far atoms with no charge correction. They're among the ten bands on either side of the last filled one, less those that spread over the cell. Without spin or spin–orbit coupling each holds two electrons. HSE06's solid reservoirs have r²SCAN+rVV10's cells, which are scaled to its own minimum unless they hold layers, chains or molecules. In a limit that is rich in one of the host's elements, the monolayer sets the other's, and no further compound is considered. A method in which the monolayer is unstable against its elements has no such limits. Heights count from the bent sheet, and nearest atoms are in Å from the defect's middle, with z along the normal. Moments are Hirshfeld's. A small v is a vacancy.", "notes": ["The functionals differ over magnetic metals, and HSE06 suits them least, so formation energies from metallic Mn are less sure, though the levels don't rest on that. In HSE06, r²SCAN+rVV10 and rev-vdW-DF2 that metal has 4.0, 2.8 and 0.5 μB, and a cohesion of 2.3, 3.3 and 4.0 eV an atom.", "Mn_W(+1) has opposed moments in HSE06, which favours them, so it may be a broken-symmetry stand-in for the true spin state. Its largest moment is 3.3 μB there, and 2.5 in r²SCAN+rVV10.", "Mn_W(+1) ended with other moments in rev-vdW-DF2 than it started with.", "Mn_W(0) has opposed moments in HSE06, which favours them, so it may be a broken-symmetry stand-in for the true spin state. Its largest moment is 3.6 μB there, and 2.5 in r²SCAN+rVV10.", "Mn_W(0) ended with other moments in rev-vdW-DF2 than it started with.", "Mn_W(-1) has opposed moments in HSE06, which favours them, so it may be a broken-symmetry stand-in for the true spin state. Its largest moment is 3.6 μB there, and 2.6 in r²SCAN+rVV10.", "Mn_W(-1) ended with other moments in rev-vdW-DF2 than it started with.", "Mn_W(-2) has opposed moments in HSE06, which favours them, so it may be a broken-symmetry stand-in for the true spin state. Its largest moment is 3.8 μB there, and 3.2 in r²SCAN+rVV10.", "Mn_W(-2) ended with other moments in rev-vdW-DF2 than it started with.", "At the charge +2, r²SCAN+rVV10 didn't hold a further hole at the defect."], "host_values": {"lattice_constants_Å": {"HSE06": [3.353], "r²SCAN+rVV10": [3.365], "rev-vdW-DF2": [3.37]}, "bonds_in_HSE06_Å": {"W–Se": [2.54]}, "band_gap_eV": {"HSE06": 1.79, "screened hybrid": 2.29, "r²SCAN+rVV10": 1.46, "rev-vdW-DF2": 1.37, "r²SCAN+rVV10 with spin–orbit coupling": 1.17}, "valence_band_from_the_vacuum_eV": {"HSE06": -5.56, "screened hybrid": -5.84, "r²SCAN+rVV10": -5.44, "rev-vdW-DF2": -5.41, "r²SCAN+rVV10 with spin–orbit coupling": -5.17}, "static_screening_length_in_r²SCAN+rVV10_Å": 45.5, "formation_energy_eV_per_formula_unit": {"HSE06": -1.91, "r²SCAN+rVV10": -1.59, "rev-vdW-DF2": -1.45}}, "formation_energy_when_neutral_eV": {"from α-Mn and bcc W": {"HSE06": 1.76, "r²SCAN+rVV10": 1.29, "rev-vdW-DF2": 1.34}, "on the two limits": "They are lower bounds, since a guest's own compounds with the host's elements may form first, which can raise them by several eV.", "W-rich, with Mn from α-Mn": {"HSE06": 1.76, "r²SCAN+rVV10": 1.29, "rev-vdW-DF2": 1.34}, "Se-rich, with Mn from α-Mn": {"HSE06": -0.15, "r²SCAN+rVV10": -0.3, "rev-vdW-DF2": -0.11}}, "charge_with_the_Fermi_level_at_mid_gap": {"HSE06": "0", "screened hybrid": "0", "r²SCAN+rVV10": "0", "rev-vdW-DF2": "0"}, "charges_stable_within_the_gap": {"HSE06": [1, 0, -1], "screened hybrid": [1, 0, -1]}, "charge_transition_levels": [{"transition": "(+1/0)", "from_the_vacuum_eV": {"HSE06": -5.24, "screened hybrid": -5.13, "r²SCAN+rVV10": -5.11, "rev-vdW-DF2": -5.03, "r²SCAN+rVV10 with spin–orbit coupling": -5.09}, "above_the_valence_band_eV": {"HSE06": 0.32, "screened hybrid": 0.71, "r²SCAN+rVV10": 0.33, "rev-vdW-DF2": 0.37, "r²SCAN+rVV10 with spin–orbit coupling": 0.08}, "below_the_conduction_band_eV": {"HSE06": 1.47, "screened hybrid": 1.57, "r²SCAN+rVV10": 1.13, "rev-vdW-DF2": 0.99, "r²SCAN+rVV10 with spin–orbit coupling": 1.09}}, {"transition": "(0/-1)", "from_the_vacuum_eV": {"HSE06": -4.24, "screened hybrid": -4.26, "r²SCAN+rVV10": -4.28, "rev-vdW-DF2": -4.2, "r²SCAN+rVV10 with spin–orbit coupling": -4.27}, "above_the_valence_band_eV": {"HSE06": 1.32, "screened hybrid": 1.59, "r²SCAN+rVV10": 1.16, "rev-vdW-DF2": 1.21, "r²SCAN+rVV10 with spin–orbit coupling": 0.9}, "below_the_conduction_band_eV": {"HSE06": 0.47, "screened hybrid": 0.7, "r²SCAN+rVV10": 0.3, "rev-vdW-DF2": 0.16, "r²SCAN+rVV10 with spin–orbit coupling": 0.26}}, {"transition": "(-1/-2)", "from_the_vacuum_eV": {"HSE06": -3.39, "screened hybrid": -3.36, "r²SCAN+rVV10": -3.32, "rev-vdW-DF2": -3.25, "r²SCAN+rVV10 with spin–orbit coupling": -3.32}, "above_the_valence_band_eV": {"HSE06": 2.17, "screened hybrid": 2.48, "r²SCAN+rVV10": 2.12, "rev-vdW-DF2": 2.16, "r²SCAN+rVV10 with spin–orbit coupling": 1.85}, "below_the_conduction_band_eV": {"HSE06": -0.38, "screened hybrid": -0.19, "r²SCAN+rVV10": -0.66, "rev-vdW-DF2": -0.79, "r²SCAN+rVV10 with spin–orbit coupling": -0.68}}], "agreement_of_the_methods": "HSE06, r²SCAN+rVV10 and rev-vdW-DF2 agree on the sign of the formation energy from the elements, and span 0.47 eV, or 27% of the largest. HSE06, screened hybrid, r²SCAN+rVV10 and rev-vdW-DF2 agree on its charge at mid-gap. From the vacuum, the 4 functionals' (+1/0) levels span 0.21 eV, or 12% of HSE06's gap. From the vacuum, the 4 functionals' (0/-1) levels span 0.08 eV, or 4% of HSE06's gap. From the vacuum, the 4 functionals' (-1/-2) levels span 0.14 eV, or 8% of HSE06's gap.", "states": [{"charge": 1, "method": "HSE06", "net_spin_μB": 0, "structure": "One Mn lies on a site of W, with 6 Se at 2.51 Å and 6 W at 3.43 Å.", "largest_moments_μB": ["Mn 3.30", "W -0.33", "W -0.33", "W -0.33", "W -0.33", "W -0.33", "W -0.33"], "Bader_charges_e": ["Mn +1.00"], "one_electron_levels_in_the_gap_eV": {"HSE06": ["1.08 (×4): up, empty, 54% on Se, 34% on W, 13% on Mn", "1.20: up, empty, 68% on W, 28% on Se, 5% on Mn", "1.59: down, empty, 83% on W, 17% on Se"], "r²SCAN+rVV10 with spin–orbit coupling": ["0.45: empty", "0.54: empty", "0.58: empty", "0.72 (×2): empty"]}, "charge_correction_eV": 0.71, "nearest_atoms": ["Mn 0.00 0.00 0.00", "Se -1.68 -0.97 1.58", "Se 0.00 1.94 1.58", "Se 0.00 1.94 -1.58", "Se -1.68 -0.97 -1.58", "Se 1.68 -0.97 1.58", "Se 1.68 -0.97 -1.59", "W -1.71 2.97 0.00", "W -3.43 -0.01 0.00", "W 1.72 -2.96 0.00", "W 3.42 -0.01 0.00", "W 1.70 2.97 0.00", "W -1.72 -2.96 0.00"], "next_states_found": [{"higher_by_eV": {"HSE06": 0.32}, "net_spin_μB": 2, "structure": "One Mn lies 0.16 Å sideways from a site of W, with 6 Se at 2.46 (×2) and 2.54 (×4) Å and 6 W at 3.30 (×2), 3.42 (×2) and 3.61 (×2) Å. Its moments are opposed (a broken-symmetry state), so this isn't a true gap between multiplets."}, {"higher_by_eV": {"HSE06": 0.67}, "net_spin_μB": 4, "structure": "One Mn lies 0.19 Å sideways from a site of W, with 6 Se at 2.49 (×4) and 2.59 (×2) Å and 4 W at 3.27 (×2) and 3.50 (×2) Å."}]}, {"charge": 0, "method": "HSE06", "net_spin_μB": 1, "structure": "One Mn lies 0.16 Å sideways from a site of W, with 6 Se at 2.50 (×4) and 2.73 (×2) Å and 6 W at 3.30 (×2), 3.42 (×2) and 3.56 (×2) Å.", "largest_moments_μB": ["Mn 3.63", "W -0.40", "W -0.40", "W -0.32", "W -0.32", "W -0.30", "W -0.30"], "Bader_charges_e": ["Mn +1.07"], "one_electron_levels_in_the_gap_eV": {"HSE06": ["0.34: up, filled, 81% on Se, 12% on Mn, 7% on W", "1.26 (×2): up, empty, 60% on W, 34% on Se, 6% on Mn", "1.36: up, empty, 67% on Se, 26% on Mn, 7% on W", "1.44: up, empty, 69% on W, 27% on Se", "0.12: down, filled, 63% on W, 31% on Se, 5% on Mn"], "r²SCAN+rVV10 with spin–orbit coupling": ["0.29: filled", "0.64: empty", "0.75: empty", "0.88: empty", "0.95: empty"]}, "nearest_atoms": ["Mn 0.00 0.00 0.00", "Se 1.71 -0.84 1.62", "Se -1.71 -0.84 1.62", "Se -1.71 -0.84 -1.61", "Se 1.71 -0.84 -1.61", "Se 0.00 2.18 1.63", "Se 0.00 2.19 -1.64", "W -1.73 -2.80 0.00", "W 1.74 -2.80 0.00", "W -3.42 0.13 0.00", "W 3.42 0.13 0.00", "W -1.68 3.14 0.00", "W 1.68 3.14 0.00"], "next_states_found": [{"higher_by_eV": {"HSE06": 0.14}, "net_spin_μB": 1, "structure": "One Mn lies 0.11 Å sideways from a site of W, with 6 Se at 2.48 (×2) and 2.51 (×4) Å and 6 W at 3.34 (×2), 3.41 (×2) and 3.52 (×2) Å. Its moments are opposed (a broken-symmetry state), so this isn't a true gap between multiplets."}, {"higher_by_eV": {"HSE06": 0.26}, "net_spin_μB": 3, "structure": "One Mn lies 0.26 Å sideways from a site of W, with 6 Se at 2.46 (×2), 2.51 (×2), 2.76 and 2.79 Å and 5 W at 3.19, 3.28, 3.34, 3.56 and 3.58 Å. Its moments are opposed (a broken-symmetry state), so this isn't a true gap between multiplets."}]}, {"charge": -1, "method": "HSE06", "net_spin_μB": 2, "structure": "One Mn lies 0.22 Å sideways from a site of W, with 6 Se at 2.48 (×3), 2.50 and 2.74 (×2) Å and 5 W at 3.24, 3.27, 3.38, 3.49 and 3.56 Å.", "largest_moments_μB": ["Mn 3.64", "W -0.45", "W -0.34", "W -0.29", "W -0.21", "Se -0.12", "Se -0.12"], "Bader_charges_e": ["Mn +1.09"], "one_electron_levels_in_the_gap_eV": {"HSE06": ["0.51: up, filled, 82% on Se, 12% on Mn, 7% on W", "0.69: up, filled, 63% on W, 33% on Se", "1.44: up, empty, 63% on W, 30% on Se, 7% on Mn", "1.50: up, empty, 62% on W, 34% on Se", "1.57: up, empty, 65% on Se, 28% on Mn, 7% on W", "0.07: down, filled, 66% on W, 29% on Se, 5% on Mn", "0.20: down, filled, 66% on W, 30% on Se", "0.45: down, filled, 62% on W, 31% on Se, 7% on Mn"], "r²SCAN+rVV10 with spin–orbit coupling": ["0.05: filled", "0.18: filled", "0.42: filled", "0.50: filled", "0.88: empty", "1.05: empty", "1.16: empty"]}, "charge_correction_eV": 0.73, "nearest_atoms": ["Mn 0.00 0.00 0.00", "Se -1.52 -1.14 1.59", "Se -1.52 -1.14 -1.59", "Se 0.14 1.88 1.63", "Se 0.14 1.88 -1.63", "Se 1.87 -1.17 -1.62", "Se 1.87 -1.17 1.62", "W -1.53 2.85 0.00", "W -3.26 -0.20 0.00", "W 1.83 2.85 0.00", "W 3.55 -0.23 0.00", "W -1.51 -3.15 0.00", "W 1.83 -3.15 0.00"], "next_states_found": [{"higher_by_eV": {"HSE06": 0.12}, "net_spin_μB": 2, "structure": "One Mn lies 0.12 Å sideways from a site of W, with 6 Se at 2.48 (×4) and 2.50 (×2) Å and 6 W at 3.32 (×2), 3.46 (×2) and 3.52 (×2) Å. Its moments are opposed (a broken-symmetry state), so this isn't a true gap between multiplets."}, {"higher_by_eV": {"HSE06": 0.23}, "net_spin_μB": 4, "structure": "One Mn lies 0.28 Å sideways from a site of W, with 6 Se at 2.46 (×2), 2.50 (×2) and 2.79 (×2) Å and 4 W at 3.18, 3.23, 3.42 and 3.53 Å. Its moments are opposed (a broken-symmetry state), so this isn't a true gap between multiplets."}]}, {"charge": -2, "method": "HSE06", "net_spin_μB": 3, "structure": "One Mn lies 0.16 Å sideways from a site of W, with 6 Se at 2.49 (×4) and 2.73 (×2) Å and 5 W at 3.32, 3.34, 3.36, 3.48 and 3.53 Å.", "largest_moments_μB": ["Mn 3.75", "W -0.43", "W -0.21", "W 0.16", "W -0.11", "Se -0.09", "Se -0.09"], "Bader_charges_e": ["Mn +1.12"], "one_electron_levels_in_the_gap_eV": {"HSE06": ["0.63: up, filled, 80% on Se, 13% on Mn, 7% on W", "0.84: up, filled, 60% on W, 35% on Se, 5% on Mn", "0.91: up, filled, 62% on W, 32% on Se, 7% on Mn", "1.62: up, empty, 64% on W, 32% on Se", "0.37 (×2): down, filled, 62% on W, 32% on Se, 6% on Mn", "0.61: down, filled, 61% on W, 32% on Se, 7% on Mn"], "r²SCAN+rVV10 with spin–orbit coupling": ["0.28: filled", "0.47: filled", "0.57: filled", "0.66: filled", "0.73: filled", "1.05: empty"]}, "charge_correction_eV": 2.91, "nearest_atoms": ["Mn 0.00 0.00 0.00", "Se -1.57 -1.08 1.59", "Se -1.57 -1.08 -1.59", "Se 0.06 1.89 1.62", "Se 0.06 1.89 -1.62", "Se 1.86 -1.17 -1.62", "Se 1.86 -1.17 1.63", "W -1.66 2.87 0.00", "W -3.34 -0.09 0.00", "W 1.74 2.88 0.00", "W -1.58 -3.10 0.00", "W 3.52 -0.22 0.00", "W 1.82 -3.13 0.00"], "next_states_found": [{"higher_by_eV": {"HSE06": 0.04}, "net_spin_μB": 3, "structure": "One Mn lies 0.25 Å sideways from a site of W, with 6 Se at 2.48 (×4) and 2.73 (×2) Å and 4 W at 3.23 (×2) and 3.46 (×2) Å. Its moments are opposed (a broken-symmetry state), so this isn't a true gap between multiplets."}, {"higher_by_eV": {"HSE06": 0.21}, "net_spin_μB": 5, "structure": "One Mn lies 0.26 Å sideways from a site of W, with 6 Se at 2.44 (×2), 2.50 (×2) and 2.79 (×2) Å and 4 W at 3.20, 3.28, 3.38 and 3.56 Å."}]}], "lowest_neutral_shapes_of_the_search": [{"method": "r²SCAN+rVV10, roughly, in the small cell", "above_the_lowest_eV": 0.0, "net_spin_μB": 1, "structure": "One Mn lies 0.12 Å sideways from a site of W, with 6 Se at 2.46 (×2) and 2.48 (×4) Å and 6 W at 3.31 (×2), 3.40 (×2) and 3.54 (×2) Å."}, {"method": "r²SCAN+rVV10, roughly, in the small cell", "above_the_lowest_eV": 0.1, "net_spin_μB": 1, "structure": "One Mn lies 0.05 Å along the normal and 0.18 Å sideways from a site of W, with 6 Se at 2.46 (×2), 2.48 (×2), 2.63 and 2.81 Å and 6 W at 3.25 (×2), 3.41 (×2) and 3.57 (×2) Å."}], "run_times": ["r²SCAN+rVV10 single point in our DFT code (48 atoms): 22 s on 4 vCPUs (AMD EPYC).", "r²SCAN+rVV10 rough relaxations of the search, up to eight in turn, in our DFT code, 21 runs (48 atoms): 31 to 1,778 s each on 4 vCPUs (AMD EPYC 9755).", "relaxations with a learned potential, and not DFT (48 atoms): 4 s on one shared H100.", "r²SCAN+rVV10 single point in our DFT code, 6 runs (108 atoms): 34 to 178 s each on 16 vCPUs (AMD EPYC, AMD EPYC 9755, Intel Xeon 6975P-C).", "r²SCAN+rVV10 relaxation in our DFT code, 18 runs (108 atoms): 197 to 464 s each on 16 vCPUs (AMD EPYC 9755, Intel Xeon 6975P-C, Intel Xeon Platinum 8488C).", "HSE06 single point in our DFT code (108 atoms): 14 s on one H200.", "HSE06 relaxation in our DFT code, 20 runs (108 atoms): 13 to 42 s each on one H100.", "HSE06 search for a lower electronic state in our DFT code, 4 runs (108 atoms): 50 to 65 s each on one H100.", "r²SCAN+rVV10 search for a lower electronic state in our DFT code, 6 runs (108 atoms): 474 to 570 s each on 16 vCPUs (AMD EPYC 9755).", "screened hybrid single point in our DFT code (108 atoms): 32 s on one H200.", "screened hybrid single point with a search for a lower electronic state in our DFT code, 4 runs (108 atoms): 95 to 147 s each on one H100.", "rev-vdW-DF2 single point in our DFT code (108 atoms): 33 s on 16 vCPUs (AMD EPYC).", "rev-vdW-DF2 relaxation with a search for a lower electronic state in our DFT code, 4 runs (108 atoms): 315 to 465 s each on 16 vCPUs (AMD EPYC 9755, Intel Xeon 6975P-C).", "r²SCAN+rVV10 spin–orbit single point in our DFT code (108 atoms): 16 s on one H200.", "r²SCAN+rVV10 spin–orbit single point with a search for a lower electronic state in our DFT code, 4 runs (108 atoms): 41 to 54 s each on one H100."]}